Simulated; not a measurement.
{"formula": "La3NiGa5", "space_group": "P-62m", "property": "orbital make-up of the electronic states", "method": {"name": "r²SCAN, with Löwdin's projections of the states", "program": "our DFT code", "known_error": "In our tests on 61 crystals, our DFT code and VASP agreed within 0.05 eV on a centre and 1 point on a share nine times in ten, but another choice of orbitals often changes a share by 10 to 60% of itself, and typically moves a centre by 0.1 eV, or by 0.3 for an early metal's d and 0.7 for a metal's p."}, "notes": ["Our DFT code projects the states on free atoms' orbitals, made orthogonal by Löwdin's method, and our own script averages over energy, so counts and shares are approximate.", "A shell's centre is the mean energy of the middle 80% of its filled states, over all its element's atoms, and its marks are the means around their 10% and 90% points. Its count includes its share of the bonds, so a formally empty shell has one too.", "Energies are from the Fermi level, and states are counted down to −12 eV, or −17 for La 5d, Ga 4s and Ga 4p. A shell may have gaps between its marks, so its centre is a mean and needn't be a level. Weight in a distant band can pull a mark far out, and the centre too.", "Densities of states are of both spins, and are converged to about 5%, except beside narrow peaks and in dips. Those at the Fermi level are averaged over about 0.1 eV, so beside a steep edge they take in its tail.", "The rest of the states lies in shells that aren't named, such as most elements' outer s, or in no orbital, as between the atoms. Most metals' empty p shells aren't projected on, so their neighbours' counts and shares take in part of that weight.", "The d shell of La is wide enough to take in part of the neighbours' states, so its weight in the filled states and at the Fermi level can be too high.", "The f shell of La is empty in the free atom, so its count is mixed in from other states, and its weight in the filled states and at the Fermi level depends much on the projection."], "values": {"filled_shells": {"La 5d": {"electrons_per_atom": 2.2, "centre_eV": -2.1, "lower_mark_eV": -6.4, "upper_mark_eV": -0.3}, "La 4f": {"electrons_per_atom": 0.2, "centre_eV": -1.43, "lower_mark_eV": -4.2, "upper_mark_eV": -0.2}, "Ni 3d": {"electrons_per_atom": 8.8, "centre_eV": -1.88, "lower_mark_eV": -2.5, "upper_mark_eV": -1.1}, "Ga 4s": {"electrons_per_atom": 1.1, "centre_eV": -6.07, "lower_mark_eV": -8.3, "upper_mark_eV": -3.0}, "Ga 4p": {"electrons_per_atom": 2.1, "centre_eV": -2.33, "lower_mark_eV": -7.1, "upper_mark_eV": -0.4}}, "states_at_the_fermi_level_per_eV_per_atom": 0.52, "mean_states_per_eV_per_atom_in_ranges_from_the_fermi_level": {"−1.5 to 0 eV": 0.73, "−0.3 to 0 eV": 0.64, "0 to 0.3 eV": 0.51, "0 to 1.5 eV": 0.5}, "shares_at_the_fermi_level_percent": {"La 5d": 36, "Ga 4p": 33, "Ni 3d": 13, "Ga 4s": 8, "La 4f": 4, "the rest": 5}, "states_at_the_fermi_level_per_eV_per_atom_of_its_element": {"La 5d": 0.56, "La 4f": 0.066, "Ni 3d": 0.6, "Ga 4s": 0.078, "Ga 4p": 0.31}}, "structure": {"cell": {"a": 7.22, "c": 4.425}, "sites": [["La", "3f", 0.397, 0, 0], ["Ni", "1a", 0, 0, 0], ["Ga", "2d", "1/3", "2/3", 0.5], ["Ga", "3g", 0.7749, 0, 0.5]], "relaxed_in": "r²SCAN", "starting_structure": "a calculated one from the Open Quantum Materials Database"}, "ground_state": {"method": "r²SCAN", "program": "our DFT code", "energy_above_hull_meV_per_atom": 125, "magnetic_order": "none"}, "notes_on_the_results": {"notes": ["Within 1.5 eV of the Fermi level the density of states, per eV and atom and averaged over about 0.1 eV, is highest (0.98) at the upper end of that range. Within 1.5 eV of the Fermi level it is lowest (0.37) at +1.20 eV."]}, "run_times": {"this_property": ["Our DFT code, r²SCAN single point with density of states (9 atoms, 288 k-points, 1,815-point k-mesh for the density of states): 19 s on 16 vCPUs (AMD EPYC)."]}}